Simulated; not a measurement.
{"formula": "NaRuO2", "space_group": "C2/m", "property": "Mössbauer parameters", "of": {"nucleus": "99Ru"}, "method": {"name": "r²SCAN", "program": "dft", "known_error": "In our tests its isomer shifts missed 11 measured ones by 0.06 mm/s on average, of a range of 1.9."}, "notes": ["The parameters are for atoms at rest. Velocities are for the γ ray of 89.4 keV. The coupling is eQVzz, for the excited level's tabulated quadrupole moment Q of +231 mb (Stone, IAEA, INDC(NDS)-0833, 2021).", "The hyperfine field rests on the calculated magnetic order, leaves out its orbital and dipolar parts, which can be as large, and isn't given as a value. In our tests on two oxides, with parallel spins, it was 0.9 and 2.9 times the measured one.", "The isomer shift is against Ru metal, from the density at the nucleus by a straight line that is fitted to the measured shifts of 11 sites. Four of those are complex ions, which we calculated in salts of our own choice. We haven't compared this nucleus's calculated couplings with measured ones.", "The gradients are those of the magnetic state, whose order, uneven filling of the orbitals or slight distortion can give a site a gradient or an asymmetry that the structure's symmetry forbids.", "The gradient at Ru depends on how its open d shell is filled, which spin–orbit coupling, left out here, can change. In our tests on four salts of Fe with nearly degenerate d orbitals, the splittings were mostly 1.6 to 3 times too large.", "The remaining notes are on the crystal's structure and ground state.", "Without a U, r²SCAN can turn an insulating oxide or halide with moments into a metal.", "r²SCAN can give a metal moments that are too large, or that the real one lacks, and can choose the wrong order."], "caution": "The crystal's structure or ground state is in some doubt; see the notes after the results.", "values": {"sites": {"Ru": {"isomer_shift_mm_per_s": -0.61, "quadrupole_coupling_mm_per_s": 0.68, "Vzz_1e21_V_per_m2": 8.73, "asymmetry": 0.56, "Vzz_axis": "at 47° to its shortest bond (to O)", "contact_hyperfine_field_T": null}}}, "structure": {"cell": {"a": 5.548, "b": 2.983, "c": 5.48, "beta": 108.26}, "sites": [["Na", "2a", 0, 0, 0], ["Ru", "2d", 0, 0.5, 0.5], ["O", "4i", 0.2377, 0, 0.7048]], "relaxed_in": "r²SCAN", "starting_structure": "a measured one from the Crystallography Open Database"}, "ground_state": {"method": "r²SCAN", "program": "dft", "energy_above_hull_meV_per_atom": 62, "magnetic_order": "ferromagnetic", "kind_of_order_is_decided_in_this_method": false}, "notes_on_the_results": {"notes": ["At Ru the calculation gives a contact hyperfine field of −9.8 T, counted as positive along the crystal's net spin moment.", "By Löwdin's projections, Ru's d orbitals hold 6.60 electrons, and dxy + dx²−y² − (dxz + dyz)/2 − dz² is +0.19, with z along the axis of Vzz. These counts move charge from anions to cations, so they compare only between sites with like neighbours, and to about 0.03 electron. A positive imbalance makes Vzz more positive, but uneven p orbitals, which aren't counted, often outweigh it.", "The remaining notes are on the crystal's structure and ground state.", "The crystal's relaxation began in space group R-3m with 4 atoms in the primitive cell, and didn't keep that symmetry.", "The magnetic order is undecided, since an order that lay near or below parallel spins in rougher runs has no final run on this structure.", "The ground state leaves out spin–orbit coupling, which is strong on Ru, and can change or remove the moments, and with them the order and any gap."]}, "run_times": {"this_property": ["r²SCAN single point with electric field gradients, 2 runs (16 atoms, spin-polarised): 43 s (540 k-points) and 75 s (1,152 k-points) on 16 vCPUs (AMD EPYC).", "r²SCAN single point (16 atoms, 1,568 k-points, spin-polarised): 2.2 min on 16 vCPUs (AMD EPYC).", "Together these used 67 vCPU-minutes."]}}